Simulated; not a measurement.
{"material": "amorphous SiO₂/largely crystalline HfO₂ with an oxide layer of 50% Sr and 50% V", "family": "dipole layers between amorphous silica and largely crystalline hafnia", "design": {"dopant": "V", "codopant": "Sr", "share": 50}, "added_cations_1e14_per_cm2": {"Sr": 3.63, "V": 3.63}, "method": "Learned potentials made this structure. NEP89 quenched the two films, and PET-MAD relaxed them, and then, with every mass set to 25 u, melted the middle of the stack at 5000 K, held it at 3200 K for 4.5 ps, cooled it to 1400 K in 9 ps and then to 100 K, and relaxed it. r²SCAN at 500 eV (PAW, Γ point, dipole correction) then relaxed it for up to 12 steps, towards 0.12 eV/Å. Atoms tagged 0 stayed where the potentials put them, and those tagged 2 moved as one body. The undoped stacks' and crystalline oxides' values were calculated beforehand in the DFT code, with the same PAW files. A threshold shift is the vacuum step of a blank, which is the same stack with a layer of HfO₂, less this stack's.", "check_against_measurements": "This method missed its check: for six elements, differences between mean shifts were 0.32 V off, where 0.25 was allowed and predicting no change gives 0.44. That supports a large change's direction, and not its size. The other quantities are unchecked. Measured with Sr alone, in other stacks: the most negative of five caps of unknown dose (Kirsch et al., Applied Physics Letters, 2008), whose shifts were 0.25 to 0.6 V in size (Sivasubramani et al., VLSI Symposium 2007). No measured shift was compared for V.", "limits": "There is no silicon channel, gate metal or fixed charge, and the layer was put at the interface by hand. The potentials have no explicit long-range electrostatics. PET-MAD's energies favour large dipoles more than r²SCAN's do, so it probably exaggerates differences between layers. The slab's free faces can set its gap. The melt's height is fixed by an assumed volume for each oxide, which the added thickness mostly repeats.", "note": "This is one small glass. Its step scatters from glass to glass by 0.6 to 1.2 V, depending on the layer, so only the mean of many is a prediction. A state's shares are as the DFT code divides it among the atoms, and another division would give other shares.", "zero_of_the_shifts": "The blank only adds HfO₂ to HfO₂, which should shift nothing, yet its vacuum step lies 0.26 ± 0.05 V from that of the stack with no layer, for an unknown cause. So the zero of these shifts is unsure by about that much, and those from the blank were mostly more negative than the measured ones.", "threshold_shift_of_all_cells_V": {"mean": -0.648, "standard_error": 0.08, "cells": 126, "mean_from_the_stack_with_no_layer": -0.387}, "r2SCAN": {"vacuum_step_hafnia_less_silica_eV": -0.603, "slab_gap_eV": 2.418, "highest_filled_state_shares": {"O": 0.94, "Si": 0.04, "Hf": 0.0, "V": 0.0, "Sr": 0.01}, "lowest_empty_state_shares": {"O": 0.27, "Si": 0.01, "Hf": 0.01, "V": 0.7, "Sr": 0.01}, "threshold_shift_V": -1.015, "largest_force_left_eV_per_angstrom": 0.068, "dopants": {"Sr": {"effective_coordination_number": 5.39, "oxygen_bond_angstrom": 2.539, "share_of_its_oxygens_on_Si": 0.4, "share_of_its_oxygens_on_Hf": 0.4}, "V": {"effective_coordination_number": 3.77, "oxygen_bond_angstrom": 1.701, "share_of_its_oxygens_on_Si": 0.25, "share_of_its_oxygens_on_Hf": 0.5}}, "Si_O_Si_bridges": 44, "oxygens_on_one_Si": 8, "O_O_bonds": 0}, "structure_from_the_learned_potentials": {"cell_angstrom": [10.5, 10.5, 30.0], "elements": "O O O O O O Si Si O Si Si O Si Si O O O Si O O O O O Si O Si O O O O O O Si O O Si Si Si O Si O O O O Si O O O Si O O Si Si Si O Si O O O Si O Si O O O Si O O O Si O O O Hf O Hf O O Hf O O O O O Hf Hf O O O O O O Hf O Hf O O O O Hf O O O O O O Hf Hf Hf Hf O O Hf O O O Hf Hf O O O Hf O O O Hf Hf Hf O Hf O O O Hf Hf O O Hf O O O O O Hf O O V O O Sr O O Sr Sr O O V Sr O O V O O O V O", "tags": "0100101101011100000011111000011001011101100101010000111000100011111111112112211222121222121121121111222111121211222221222121222221211211121121111111111111111111111111", "positions_angstrom": [[6.141, 8.973, 7.61], [9.924, 5.796, 10.812], [9.391, 1.949, 9.369], [10.166, 5.298, 6.563], [1.064, 7.681, 10.099], [6.963, 2.756, 8.722], [8.358, 3.187, 9.471], [0.061, 2.118, 14.235], [1.742, 6.793, 5.791], [4.67, 8.837, 10.755], [8.683, 5.002, 7.17], [8.959, 0.378, 11.461], [8.948, 3.889, 16.112], [3.332, 9.673, 13.193], [5.403, 3.307, 6.764], [3.148, 7.397, 7.968], [1.824, 9.548, 8.292], [3.17, 6.574, 6.564], [3.683, 3.306, 8.742], [4.172, 9.455, 9.359], [5.912, 9.614, 11.436], [6.737, 0.044, 20.851], [6.054, 4.825, 13.988], [3.222, 3.943, 10.275], [4.966, 7.257, 10.538], [0.199, 6.823, 6.314], [8.494, 9.266, 6.886], [4.538, 7.1, 5.835], [6.724, 8.22, 5.314], [2.829, 2.676, 11.172], [1.245, 6.759, 12.555], [7.877, 6.436, 6.948], [0.592, 8.653, 8.88], [2.032, 5.136, 10.467], [10.077, 9.801, 9.363], [9.037, 0.41, 9.853], [0.764, 8.008, 13.61], [6.167, 10.243, 12.959], [7.638, 0.006, 9.124], [8.466, 5.251, 11.276], [6.177, 1.296, 13.13], [3.407, 5.007, 6.815], [8.854, 4.558, 8.743], [0.154, 7.634, 15.039], [5.357, 8.448, 6.252], [7.736, 3.134, 16.789], [4.016, 9.436, 6.594], [3.474, 3.229, 13.701], [8.147, 7.855, 6.104], [7.968, 3.675, 6.484], [6.979, 1.038, 6.776], [7.304, 10.127, 7.597], [2.588, 2.297, 12.764], [5.54, 5.802, 10.188], [7.687, 9.668, 13.433], [4.506, 4.257, 7.731], [0.11, 7.644, 7.716], [5.345, 5.358, 8.644], [4.855, 9.58, 13.798], [3.329, 9.028, 8.043], [9.567, 7.525, 5.336], [6.842, 2.643, 7.112], [8.293, 3.648, 11.02], [9.815, 0.697, 13.994], [3.397, 8.907, 11.758], [9.15, 10.173, 12.906], [4.539, 4.728, 10.955], [0.953, 2.525, 12.95], [7.099, 5.862, 10.612], [0.953, 6.315, 10.968], [10.211, 8.939, 12.771], [2.829, 0.694, 13.004], [10.295, 3.572, 24.684], [3.148, 9.303, 19.441], [1.447, 0.055, 19.134], [10.293, 10.262, 23.159], [5.043, 9.144, 22.871], [6.97, 7.778, 20.77], [5.055, 6.826, 20.584], [5.042, 6.422, 22.672], [5.044, 3.892, 22.862], [6.791, 3.573, 24.681], [3.295, 2.608, 20.811], [8.543, 9.147, 22.866], [5.06, 1.614, 20.548], [6.793, 5.011, 23.152], [10.296, 6.378, 24.624], [10.291, 1.129, 24.636], [8.741, 2.72, 19.019], [1.542, 9.142, 22.867], [10.286, 5.241, 21.0], [3.295, 5.274, 20.996], [1.542, 7.67, 24.256], [3.289, 0.071, 21.051], [3.215, 4.054, 19.291], [8.544, 3.897, 22.87], [8.756, 8.025, 18.829], [4.236, 6.49, 15.918], [6.67, 5.3, 20.662], [7.017, 9.178, 19.26], [5.051, 1.171, 22.675], [8.543, 6.425, 22.669], [3.29, 8.818, 24.686], [6.871, 2.563, 20.621], [3.176, 7.809, 20.853], [3.57, 9.125, 17.32], [7.052, 3.861, 18.905], [1.543, 2.423, 24.26], [8.561, 6.565, 20.457], [5.042, 7.671, 24.258], [1.477, 5.369, 18.983], [8.647, 5.237, 18.936], [10.295, 5.009, 23.152], [3.294, 6.376, 24.628], [1.548, 6.42, 22.67], [10.291, 8.82, 24.683], [3.293, 10.256, 23.158], [10.331, 9.27, 19.526], [6.792, 6.379, 24.627], [6.793, 8.82, 24.684], [8.544, 1.177, 22.675], [1.563, 1.464, 20.59], [1.545, 3.89, 22.866], [4.283, 6.007, 18.785], [3.294, 3.57, 24.683], [3.294, 5.008, 23.153], [8.542, 7.675, 24.254], [5.045, 2.425, 24.257], [3.296, 1.128, 24.627], [8.58, 1.406, 20.554], [1.539, 1.17, 22.678], [10.287, 7.767, 20.868], [6.468, 7.324, 17.621], [6.793, 10.263, 23.16], [10.34, 3.964, 19.357], [10.298, 0.02, 21.097], [8.694, 10.49, 19.091], [8.544, 2.424, 24.261], [8.469, 5.62, 12.838], [10.33, 2.545, 20.889], [6.798, 1.13, 24.635], [1.158, 2.147, 15.482], [1.539, 2.836, 19.047], [1.53, 6.641, 20.55], [1.472, 8.062, 18.93], [9.424, 3.19, 14.697], [7.422, 5.739, 14.232], [2.218, 8.763, 13.995], [5.064, 8.582, 19.494], [3.69, 5.591, 13.601], [6.928, 7.267, 14.446], [4.467, 0.942, 16.105], [5.686, 2.634, 14.966], [2.001, 7.207, 16.655], [5.976, 4.738, 17.218], [1.631, 4.973, 15.186], [4.802, 10.354, 17.252], [8.357, 8.116, 16.175], [4.513, 0.551, 18.852], [2.946, 3.824, 17.113], [5.239, 6.23, 17.276], [8.467, 5.417, 15.668], [6.482, 9.895, 17.307], [10.354, 4.015, 17.047], [1.528, 3.721, 16.236], [5.06, 3.196, 19.09]]}, "structure_after_r2SCAN": {"cell_angstrom": [10.5, 10.5, 30.0], "elements": "O O O O O O Si Si O Si Si O Si Si O O O Si O O O O O Si O Si O O O O O O Si O O Si Si Si O Si O O O O Si O O O Si O O Si Si Si O Si O O O Si O Si O O O Si O O O Si O O O Hf O Hf O O Hf O O O O O Hf Hf O O O O O O Hf O Hf O O O O Hf O O O O O O Hf Hf Hf Hf O O Hf O O O Hf Hf O O O Hf O O O Hf Hf Hf O Hf O O O Hf Hf O O Hf O O O O O Hf O O V O O Sr O O Sr Sr O O V Sr O O V O O O V O", "tags": "0100101101011100000011111000011001011101100101010000111000100011111111112112211222121222121121121111222111121211222221222121222221211211121121111111111111111111111111", "positions_angstrom": [[6.141, 8.973, 7.61], [9.883, 5.788, 10.778], [9.391, 1.949, 9.369], [10.166, 5.298, 6.563], [1.05, 7.66, 10.082], [6.963, 2.756, 8.722], [8.356, 3.186, 9.475], [-0.112, 1.968, 14.119], [1.742, 6.793, 5.791], [4.611, 8.787, 10.751], [8.683, 5.002, 7.17], [8.856, 0.333, 11.446], [8.653, 3.656, 15.922], [3.21, 9.583, 13.142], [5.403, 3.307, 6.764], [3.148, 7.397, 7.968], [1.824, 9.548, 8.292], [3.17, 6.574, 6.564], [3.683, 3.306, 8.742], [4.172, 9.455, 9.359], [5.83, 9.577, 11.442], [6.33, -0.208, 20.619], [5.915, 4.603, 13.749], [3.182, 3.91, 10.254], [4.929, 7.218, 10.527], [0.199, 6.823, 6.314], [8.494, 9.266, 6.886], [4.538, 7.1, 5.835], [6.724, 8.22, 5.314], [2.728, 2.634, 11.103], [1.181, 6.691, 12.525], [7.877, 6.436, 6.948], [0.592, 8.653, 8.88], [2.003, 5.117, 10.448], [10.077, 9.801, 9.363], [9.03, 0.407, 9.851], [0.624, 7.944, 13.534], [6.057, 10.139, 12.986], [7.638, 0.006, 9.124], [8.434, 5.246, 11.269], [6.1, 1.175, 13.228], [3.407, 5.007, 6.815], [8.854, 4.558, 8.743], [-0.051, 7.553, 14.924], [5.357, 8.448, 6.252], [7.43, 2.865, 16.522], [4.016, 9.436, 6.594], [3.263, 3.143, 13.633], [8.147, 7.855, 6.104], [7.968, 3.675, 6.484], [6.979, 1.038, 6.776], [7.304, 10.127, 7.597], [2.437, 2.191, 12.672], [5.509, 5.768, 10.194], [7.577, 9.503, 13.406], [4.506, 4.257, 7.731], [0.11, 7.644, 7.716], [5.345, 5.358, 8.644], [4.723, 9.456, 13.77], [3.329, 9.028, 8.043], [9.567, 7.525, 5.336], [6.842, 2.643, 7.112], [8.279, 3.64, 11.022], [9.687, 0.518, 13.962], [3.314, 8.802, 11.717], [9.022, 10.041, 12.848], [4.501, 4.682, 10.942], [0.792, 2.339, 12.829], [7.069, 5.84, 10.591], [0.913, 6.288, 10.934], [10.081, 8.82, 12.629], [2.758, 0.606, 12.878], [9.892, 3.312, 24.458], [2.759, 9.06, 19.223], [1.054, -0.185, 18.91], [9.89, 10.002, 22.933], [4.641, 8.884, 22.646], [6.58, 7.525, 20.539], [4.656, 6.601, 20.38], [4.64, 6.162, 22.447], [4.641, 3.632, 22.637], [6.388, 3.313, 24.456], [2.899, 2.358, 20.607], [8.14, 8.887, 22.64], [4.668, 1.356, 20.34], [6.39, 4.751, 22.927], [9.893, 6.118, 24.398], [9.888, 0.869, 24.41], [8.33, 2.484, 18.822], [1.139, 8.882, 22.641], [9.914, 5.0, 20.774], [2.901, 5.039, 20.775], [1.14, 7.41, 24.03], [2.898, -0.172, 20.825], [2.85, 3.798, 19.106], [8.141, 3.637, 22.644], [8.372, 7.783, 18.61], [3.915, 6.246, 15.732], [6.272, 5.043, 20.444], [6.62, 8.929, 19.038], [4.648, 0.911, 22.449], [8.14, 6.165, 22.444], [2.887, 8.558, 24.46], [6.48, 2.313, 20.454], [2.784, 7.569, 20.64], [3.171, 8.878, 17.106], [6.662, 3.643, 18.772], [1.14, 2.163, 24.035], [8.187, 6.336, 20.24], [4.64, 7.411, 24.033], [1.114, 5.128, 18.741], [8.268, 5.0, 18.741], [9.892, 4.749, 22.927], [2.891, 6.116, 24.402], [1.145, 6.159, 22.444], [9.889, 8.56, 24.457], [2.89, 9.996, 22.932], [9.94, 9.027, 19.311], [6.39, 6.119, 24.401], [6.391, 8.56, 24.459], [8.141, 0.917, 22.449], [1.176, 1.215, 20.362], [1.142, 3.63, 22.64], [3.936, 5.774, 18.567], [2.892, 3.31, 24.457], [2.891, 4.748, 22.927], [8.14, 7.415, 24.029], [4.642, 2.165, 24.031], [2.893, 0.868, 24.402], [8.183, 1.152, 20.335], [1.136, 0.91, 22.452], [9.895, 7.529, 20.654], [6.126, 7.102, 17.395], [6.391, 10.002, 22.934], [9.949, 3.711, 19.145], [9.897, -0.227, 20.871], [8.297, 10.247, 18.864], [8.141, 2.164, 24.036], [8.397, 5.651, 12.817], [9.946, 2.293, 20.658], [6.395, 0.87, 24.409], [0.951, 1.963, 15.385], [1.168, 2.594, 18.8], [1.14, 6.39, 20.331], [1.085, 7.817, 18.735], [9.237, 3.045, 14.506], [7.199, 5.588, 14.103], [2.043, 8.735, 13.921], [4.67, 8.337, 19.274], [3.526, 5.472, 13.466], [6.587, 7.077, 14.353], [4.065, 0.705, 15.889], [5.36, 2.528, 14.99], [1.665, 6.893, 16.557], [5.666, 4.486, 17.034], [1.298, 4.732, 15.124], [4.399, 10.112, 17.029], [8.036, 8.05, 15.989], [4.105, 0.312, 18.625], [2.734, 3.615, 16.954], [4.92, 5.982, 17.084], [8.183, 5.21, 15.546], [6.092, 9.678, 17.097], [10.005, 3.758, 16.91], [1.245, 3.506, 16.198], [4.685, 2.934, 18.898]]}, "run_times": ["melt and quench of 2 cells with the learned potential PET-MAD, 64 runs (166 atoms): 2,007 to 5,670 s each on 4 vCPUs (AMD EPYC, Intel Xeon).", "r²SCAN relaxation, 128 runs (166 atoms): 115 to 1,144 s each on 16 vCPUs (AMD EPYC, Intel Xeon).", "HSE06 single point, 4 runs (166 atoms): 723 to 1,045 s each on 16 vCPUs (AMD EPYC, Intel Xeon)."]}